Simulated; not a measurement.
{"formula": "LaCuSe2", "space_group": "P2_1/c", "property": "point defect", "of": {"defect": "interstitial H"}, "method": {"name": "HSE06 supercell at one k-point, with the atoms held where r²SCAN left them after a search in PBEsol, and corrected for its size", "program": "VASP 6.6.1, with our DFT code for the band gap and the permittivities, our DFT code for the step to the valence-band top, and pydefect 0.10.1 for the correction", "known_error": "Hydrogen's levels were 0.09 eV from measured ones on average in eight semiconductors. Any check of this hybrid's levels against measurement, here or in the notes, used r²SCAN's step from the supercell's highest filled level to the valence-band top. None was repeated with the hybrid's own step, which is used here. That step is calculated in our DFT code, and is taken to be the same in VASP."}, "notes": ["Charges from +1 to −1 were calculated, in a supercell of 48 atoms whose images lie 10.2 Å apart. There, at one mean-value k-point, away from Γ, VASP relaxed 13 defect structures with PBEsol, and then, with r²SCAN, the best at each charge that the defect held. A relaxation stops, often at its first step in the second functional, once it is predicted to gain under 4 meV more in the first or 8 meV in the second, and that gain is counted. One that runs out of steps may have up to 50 meV left. The size correction (after Kumagai and Oba) uses a static permittivity of 17 to 21 by axis.", "Only its likeliest places were calculated, so a lower one may have been missed. Only the nearest neighbours are listed, so longer bonds may be left out.", "The remaining notes are on the crystal's structure and ground state.", "r²SCAN puts Cu's and Ag's filled d levels too high, so such a compound's gap is typically 0.6 to 1.1 eV too narrow, and can close."], "caution": "Some of these results are doubtful; see the notes after them.", "values": {"host_band_gap_eV": 1.72, "stable_charges": [1, -1], "transition_levels": [{"charges": "+1/-1", "above_valence_band_eV": 0.75, "below_conduction_band_eV": 0.97}]}, "structure": {"cell": {"a": 6.853, "b": 7.596, "c": 7.24, "beta": 97.26}, "sites": [["La", "4e", 0.191, 0.0503, 0.2999], ["Cu", "4e", 0.4314, 0.6571, 0.452], ["Se", "4e", 0.0901, 0.7249, 0.4985], ["Se", "4e", 0.4088, 0.1144, 0.7229]], "relaxed_in": "r²SCAN", "starting_structure": "a measured one from the Crystallography Open Database"}, "ground_state": {"method": "r²SCAN", "program": "our DFT code", "energy_above_hull_meV_per_atom": 0, "magnetic_order": "none"}, "notes_on_the_results": {"notes": ["VASP then ran HSE06 on four of the defect's structures and on the perfect cell, with the atoms held. Those are the states that were stable in r²SCAN or might become so, and the hybrid hasn't tested any other charge. The valence-band top is the perfect cell's highest level, moved by HSE06's own step from its k-point to the true top, and the gap of 1.7 eV is HSE06's by our DFT code. The step from the perfect cell's highest filled level to the valence-band top is 0.34 eV, by two HSE06 runs in our DFT code on r²SCAN's structures: the perfect supercell at its one k-point, and the crystal's own cell on a k-mesh. Having only one k-point shifts that level, usually downwards through the exact exchange, and counting the step from it cancels that error.", "As the Fermi level rises through the gap, the defect's charge goes from +1 to −1. (+1/−1) lies 0.75 eV above the valence-band top and 0.97 eV below the conduction-band bottom. It takes more than one electron at once (negative U), and there the charge 0 lies 0.19 eV higher.", "Counting from the valence-band top, the study from r²SCAN's energies, in the same gap, has (+1/0) at 0.61 eV; (0/−1) at 0.75 eV.", "At a charge of +1, it has 1 Se at 1.54 Å. At a charge of −1, it has 2 Cu at 1.61 to 1.69 Å and 1 La at 2.33 Å.", "Much of the conduction-band bottom lies on La, whose 4f levels r²SCAN misplaces, so the defect's levels are less sure than usual."]}, "run_times": {"this_property": ["Our DFT code, r²SCAN single point (16 atoms, 36 k-points): 19 s on 4 vCPUs (AMD EPYC).", "Our DFT code, HSE06 single point with band energies (16 atoms, 40 k-points, bands at 1 k-point): 4.7 min on 16 vCPUs (AMD EPYC).", "Our DFT code, r²SCAN single point with band energies (16 atoms, 60 k-points, bands at 4 k-points): 26 s on 4 vCPUs (AMD EPYC).", "Our DFT code, r²SCAN DFPT Γ-point phonons, permittivity and Born charges with their ground state (16 atoms, 60 k-points, further k-points of its own for the field's response): 4.2 min on 16 vCPUs (AMD EPYC).", "pydefect, finite-size charge corrections, 23 runs: 1 to 4 s each on 4 vCPUs, summing to 54 s.", "Our DFT code, HSE06 single point of the perfect supercell for the step to the valence-band top (48 atoms, 1 k-point): 42 s on 16 vCPUs (Intel Xeon).", "Our DFT code, HSE06 single point with band edges for the step to the valence-band top (16 atoms, 64 k-points): 80 s on 16 vCPUs (Intel Xeon).", "Its runs, timed or not, include those on the perfect crystal, and the semilocal search for the defect's structures."]}}